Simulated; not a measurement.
{"formula": "K2AgGa3F12", "space_group": "R-3m", "property": "orbital make-up of the electronic states", "method": {"name": "r²SCAN, with Löwdin's projections of the states", "program": "our DFT code", "known_error": "In our tests on 61 crystals, our DFT code and VASP agreed within 0.05 eV on a centre and 1 point on a share nine times in ten, but another choice of orbitals often changes a share by 10 to 60% of itself, and typically moves a centre by 0.1 eV, or by 0.3 for an early metal's d and 0.7 for a metal's p."}, "notes": ["Our DFT code projects the states on free atoms' orbitals, made orthogonal by Löwdin's method, and our own script averages over energy, so counts and shares are approximate.", "A shell's centre is the mean energy of the middle 80% of its filled states, over all its element's atoms, and its marks are the means around their 10% and 90% points. Its count includes its share of the bonds, so a formally empty shell has one too.", "What a shell has below the lowest energy that is counted, as in the 2s bands of N, O and F, is left out, so its count can be short.", "Energies are from the valence-band top, and states are counted down to −12 eV, or −17 for K 3p and Ga 4s. A shell may have gaps between its marks, so its centre is a mean and needn't be a level. Weight in a distant band can pull a mark far out, and the centre too.", "The shares of the highest filled and the lowest empty state are means over any states that are degenerate with them. Those within 0.3 eV can differ, since a flatter band nearby can outweigh that state.", "The remaining notes are on the crystal's structure and ground state.", "r²SCAN puts Cu's and Ag's filled d levels too high, so such a compound's gap is typically 1 to 2 eV too narrow, and can close."], "caution": "Some of these results are doubtful; see the notes after them.", "values": {"filled_shells": {"K 3p": {"electrons_per_atom": 6.0, "centre_eV": -11.83, "lower_mark_eV": -11.9, "upper_mark_eV": -11.8}, "Ag 4d": {"electrons_per_atom": 10.0, "centre_eV": -0.47, "lower_mark_eV": -1.8, "upper_mark_eV": 0.0}, "Ga 4s": {"electrons_per_atom": 0.4, "centre_eV": -7.58, "lower_mark_eV": -8.4, "upper_mark_eV": -5.4}, "Ga 4p": {"electrons_per_atom": 0.6, "centre_eV": -5.52, "lower_mark_eV": -7.2, "upper_mark_eV": -3.8}, "F 2p": {"electrons_per_atom": 5.6, "centre_eV": -3.92, "lower_mark_eV": -6.2, "upper_mark_eV": -2.7}}, "shares_within_0.3_eV_of_the_valence_band_top_percent": {"Ag 4d": 84, "F 2p": 15, "the rest": 1}, "shares_within_0.3_eV_of_the_conduction_band_bottom_percent": {"Ga 4s": 22, "F 2p": 7, "Ga 4p": 1, "the rest": 69}, "shares_of_the_highest_filled_state_percent": {"Ag 4d": 83, "F 2p": 17, "the rest": 1}, "shares_of_the_lowest_empty_state_percent": {"Ga 4s": 22, "F 2p": 6, "the rest": 72}}, "structure": {"cell": {"a": 7.3, "c": 16.916}, "sites": [["K", "6c", 0, 0, 0.3798], ["Ag", "3a", 0, 0, 0], ["Ga", "9d", 0.5, 0, 0.5], ["F", "18h", 0.129, 0.871, 0.1553], ["F", "18h", 0.1504, 0.8496, 0.726]], "relaxed_in": "r²SCAN", "starting_structure": "a calculated one from the Alexandria database"}, "ground_state": {"method": "r²SCAN", "program": "our DFT code", "energy_above_hull_meV_per_atom": 18, "magnetic_order": "none"}, "notes_on_the_results": {"notes": ["The highest energy at which K 3p holds most of the states is −11.79 eV, and the next band begins 3.35 eV above that.", "The rest of the states lies in shells that aren't named, such as most elements' outer s, or in no orbital, as between the atoms. At the conduction-band bottom it is so large that the named shells are a poor description. Most metals' empty p shells aren't projected on, so their neighbours' counts and shares take in part of that weight."]}, "run_times": {"this_property": ["Our DFT code, r²SCAN single point with density of states (18 atoms, 5×5×5 k-mesh, 10×10×10 k-mesh for the density of states): 19 s on 16 vCPUs (Intel Xeon)."]}}